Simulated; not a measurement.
{"fragment": "CH3NH2", "formula": "CH5N", "face": "IrAl(110)", "about": "Part of a network of reactions for the thermal atomic layer deposition of IrAl on itself. The slab was cut from the crystal at rev-vdW-DF2's lattice (a = 3.006 Å), and is 6.5 Å thick, with its lowest 50% of atoms held and Al and Ir outermost. In rev-vdW-DF2 it had the lowest surface energy, by only 1 to 3%, of 8 endings of 5 low-index faces that aren't polar, each in its smallest cell, at chemical potentials midway between those of the film's equilibria with its two neighbouring solids. In rev-vdW-DF2's tests of this slab with Cl, CO and an adatom, a finer k-mesh than the energies' moved an energy of adsorption by up to 0.04 eV (2.2%), a wider cell (where the site was the same) by 0.02 eV (1.0%), and more held layers by 0.08 eV (4.1%), where the percentages are of those energies' mean size.", "method": "Plane-wave PAW DFT. rev-vdW-DF2 made the structures and vibrations, from starts that learned potentials proposed, and r²SCAN+rVV10, optB88-vdW and RPBE are single points on those structures. optB88-vdW is close kin to rev-vdW-DF2, so their agreement shows little, and RPBE has no dispersion, so it binds large fragments too weakly. A star marks what is adsorbed. Each fragment is alone in its cell on a clean face, where a film that grows is crowded and rough. Energies are electronic, with no zero-point energy unless they say so. The slab is Al32Ir32, with its lowest 32 atoms held, in a cell of 1.02 nm² by 25 Å, with a dipole correction. Its k-mesh is 2×2 shifted for structures and 3×3 for energies, which are extrapolated from a Gaussian smearing of 0.2 eV. Each energy had a search for lower electronic states. rev-vdW-DF2's also tested for a magnet, and the other methods have spin only where it found one. Free molecules and solids were relaxed in rev-vdW-DF2 too, in cells and meshes of their own, and each method has one cutoff for them and the slab. Atoms count as bonded within 1.22 times the sum of their covalent radii plus 0.1 Å, and hollows of different stacking aren't told apart. Wavenumbers are with the slab held still, so by the reduced mass the stretch of a bond to one of its atoms is too low, by up to about half where that atom is much the lighter.", "search": "The learned potential PET-MAD relaxed 40 starts, which were made by docking it at random sites. It then tried 16 changes to the lowest. Another learned potential relaxed 96 more starts. DFT relaxed 5 of the proposed structures.", "known_errors": ["Against 9 binding energies of H, O and small molecules on Ru, Rh and Ir, derived from measurements, the mean absolute error was 0.33 eV (29% of the mean size) in rev-vdW-DF2, 0.49 (43%) in r²SCAN+rVV10, 0.33 (29%) in optB88-vdW and 0.29 (25%) in RPBE. In rev-vdW-DF2, all of them were too strong. RPBE's error is mostly that of NH₃ and two alkanes, which it binds too weakly or not at all. In rev-vdW-DF2, 7 differences between them of over 0.2 eV (0.61 on average) were 25% off, and 100% had the right sign. So rev-vdW-DF2 missed our pass mark (0.2 eV and 25%, with differences under 50% off and 85% right in sign). Trends between faces are barely tested. No measured case had a halogen, a precursor or a large ligand, or was on Mo or a compound.", "A random 75 early fragments were searched again, about three times as hard and from another seed. In rev-vdW-DF2 that found a state over 0.1 eV lower (3% of a mean formation energy) in 6 of them, by at most 0.8 eV. The larger ones among them had had about 50 to 65 starts on PET-MAD, where later ones have 112."], "adsorption_energy_eV": {"reaction": "CH3NH2(g) → CH3NH2*", "rev-vdW-DF2": -1.14, "r²SCAN+rVV10": -1.32, "optB88-vdW": -1.11, "RPBE": -0.51, "range": "0.81 eV, 79% of their mean size (0.21 eV without RPBE)", "signs": "agree"}, "formation_energy_eV": {"reaction": "CH4(g) + NH3(g) → CH3NH2* + H2(g)", "rev-vdW-DF2": -0.1, "r²SCAN+rVV10": -0.17, "optB88-vdW": -0.08, "RPBE": 0.65, "range": "0.82 eV, 328% of their mean size (0.09 eV without RPBE)", "signs": "differ, but only by RPBE's"}, "desorption": {"about": "Whole, by detailed balance with an ideal gas, assuming that every collision sticks with no barrier, on 15 sites a nm². It may react sooner. The adsorbate's atoms vibrate harmonically on a rigid slab, with imaginary modes and those under 50 cm⁻¹ raised to that, which understates the entropy of what is loosely bound.", "°C": [200, 300, 400], "rev-vdW-DF2_zero_point_change_on_adsorbing_eV": 0.1, "free_energy_of_adsorption_at_10_Pa_eV": {"rev-vdW-DF2": [0.15, 0.4, 0.65], "r²SCAN+rVV10": [-0.03, 0.22, 0.47], "optB88-vdW": [0.18, 0.43, 0.68], "RPBE": [0.78, 1.03, 1.28]}, "log10_rate_constant_per_s": {"rev-vdW-DF2": [5.8, 7.7, 9.0], "r²SCAN+rVV10": [3.9, 6.1, 7.6], "optB88-vdW": [6.1, 7.9, 9.2], "RPBE": [12.5, 13.2, 13.7], "range": [8.6, 7.1, 6.1], "range_without_RPBE": [2.2, 1.8, 1.6]}}, "in_rev-vdW-DF2": {"bonded": "N to 1 Ir", "bonds_to_the_slab_Å": {"N5–Ir(s)": [2.21]}, "own_bonds_Å": {"C1–H2": 1.1, "C1–H3": 1.1, "C1–H4": 1.1, "C1–N5": 1.48, "N5–H6": 1.03, "N5–H7": 1.03}, "bader_charge_e": 0.16, "bader_charges_e": {"C1": 0.29, "H2": 0.04, "H3": 0.03, "H4": 0.01, "N5": -0.95, "H6": 0.37, "H7": 0.38}, "work_function_eV": {"clean": 5.22, "with_it": 4.21}, "d_band_centre_of_the_bonded_atoms_when_clean_eV": -1.69, "largest_move_of_a_slab_atom_Å": 0.15, "wavenumbers_cm-1": "53 86 133 216 263 370 620 981 991 1021 1190 1296 1398 1444 1449 1591 2936 3012 3034 3316 3379", "poses_and_their_eV_above_it_on_the_structures_mesh": [["N to 1 Al", -0.05], ["N to 1 Ir", 0.0]], "structure_Å": "C1 0.00 0.00 2.96; H2 -0.75 -0.76 2.73; H3 1.00 -0.41 2.74; H4 -0.06 0.27 4.03; N5 -0.24 1.19 2.11; H6 -1.14 1.60 2.36; H7 0.46 1.91 2.29; Ir(s) -0.19 0.99 -0.10"}, "run_times": ["a search for a fragment's poses with the learned potential PET-MAD (71 atoms): 71 s on 16 vCPUs (AMD EPYC).", "relaxations with a learned potential, and not DFT (71 atoms): 10 s on one shared H100.", "rev-vdW-DF2 relaxation of a slab, 6 runs (64 to 71 atoms): 18 to 207 s each on 16 vCPUs (AMD EPYC, Intel Xeon).", "rev-vdW-DF2 single point on a slab, with a search for lower electronic states, 4 runs (64 to 71 atoms): 13 to 645 s each on 16 vCPUs (AMD EPYC, Intel Xeon).", "r²SCAN+rVV10 single point on a slab, with a search for lower electronic states, 2 runs (64 to 71 atoms): 79 to 140 s each on 16 vCPUs (AMD EPYC, Intel Xeon).", "optB88-vdW single point on a slab, with a search for lower electronic states, 2 runs (64 to 71 atoms): 30 to 96 s each on 16 vCPUs (AMD EPYC, Intel Xeon).", "RPBE single point on a slab, with a search for lower electronic states, 2 runs (64 to 71 atoms): 19 to 25 s each on 16 vCPUs (AMD EPYC).", "rev-vdW-DF2 force constants of an adsorbate by finite differences in the DFT code, 2 runs (71 atoms): 167 to 230 s each on 16 vCPUs (AMD EPYC)."]}